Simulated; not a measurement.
{"formula": "Na2HoTmSe4", "space_group": "P2/m", "property": "refractive index and optical absorption", "method": {"name": "r²SCAN+rVV10 by independent particles, moved to HSE06's gap, without excitons, local fields, phonons or spin–orbit coupling", "program": "our DFT code", "known_error": "We have no test with 4f electrons held in the core, and in our tests on 54 other crystals with direct gaps over 1.2 eV, it missed the refractive index measured below the gap by 3% on average."}, "notes": ["The 4f electrons of Ho and Tm are held in the core, so every transition from or to them is missing, and the real crystal can absorb light below these onsets.", "The onsets share the error of HSE06's gap. In our tests on six semiconductors with 4f electrons in the core, HSE06's gap was narrower than the measured one, mostly an edge of absorption, by 0.35 eV on average and by up to 0.6.", "The remaining notes are on the crystal's structure and ground state.", "Ho and Tm are calculated as trivalent, with their 4f electrons held in the core, so those moments and levels are left out. Their PAW files are pslibrary's, regenerated with an added f projector that was set by agreement with VASP.", "Tm's empty 4f level may really lie below the conduction band, and narrow the gap.", "The gap in r²SCAN+rVV10 is usually too narrow, unless a real 4f level lies inside it."], "values": {"refractive_index_at_long_wavelengths": 2.36, "electronic_permittivity": 5.59, "refractive_index_at_589_nm": 2.51, "refractive_index_at_589_nm_by_polarisation": {"perpendicular to the ab plane": 2.39, "along b": 2.57, "along a": 2.57}, "birefringence_at_long_wavelengths": 0.131, "birefringence_at_589_nm": 0.177, "abbe_number": null, "onset_of_direct_absorption_at_1_per_μm_eV": 3.65, "onset_above_band_gap_eV": 1.0, "onset_of_direct_absorption_at_10_per_μm_eV": 3.73, "direct_absorption_at_589_nm_per_μm": 0, "efficiency_of_an_ideal_solar_cell_0.5_μm_thick_by_direct_absorption_percent": 0.7}, "structure": {"cell": {"a": 7.044, "b": 4.067, "c": 7.249, "beta": 108.9}, "sites": [["Na", "1a", 0, 0, 0], ["Na", "1e", 0.5, 0.5, 0], ["Ho", "1f", 0, 0.5, 0.5], ["Tm", "1g", 0.5, 0, 0.5], ["Se", "2m", 0.2456, 0, 0.7312], ["Se", "2n", 0.2585, 0.5, 0.2698]], "relaxed_in": "r²SCAN+rVV10", "starting_structure": "a calculated one from the Alexandria database"}, "ground_state": {"method": "r²SCAN+rVV10", "program": "our DFT code", "energy_above_hull_meV_per_atom": 0, "magnetic_order_without_4f_moments": "none"}, "notes_on_the_results": {"notes": ["Every transition is moved up by 0.44 eV, which makes the least direct gap 2.66 eV, as in HSE06. That is also its band gap.", "The transition across r²SCAN+rVV10's least direct gap, at Γ, is forbidden or nearly so: its Kane energy 2|p|²/m is under 0.01 eV. The first transition at that point whose mean Kane energy is 1 eV or more lies 1.02 eV higher.", "Direct absorption that is under 1 per μm, but can still matter in a thick piece, begins at the least direct gap of 2.66 eV.", "The polarisations' onsets lie close together: their spread, from where one reaches 1 per μm to where all do, is 0.06 eV.", "Up to 10 eV, the mean ε₂, smoothed by 0.1 eV, has peaks of 12 at 4.1 eV and 10 at 6.8 eV.", "The mean index rises by 0.1296 from 656 to 486 nm, for an Abbe number of 11.7, which doesn't count, since the crystal absorbs at or near those wavelengths.", "Sunlight (AM1.5G) offers 4.4 mA/cm² above the band gap of 2.66 eV, of which a film 500 nm thick on a mirror, with no reflection at its front, absorbs 0.3. With only the radiative loss of a perfect absorber with that gap, a film's efficiency would be 0.7%."]}, "run_times": {"this_property": ["Our DFT code, HSE06 single point with band energies (8 atoms, 54 k-points, bands at 3 k-points): 77 s on 16 vCPUs (Intel Xeon).", "Our DFT code, r²SCAN+rVV10 single point with independent-particle optics (8 atoms, 96 k-points, 48-point k-mesh for the optics, 99 bands, k·p interpolation between the k-points): 93 s on 4 vCPUs (Intel Xeon).", "Our DFT code, r²SCAN+rVV10 single point with independent-particle optics (8 atoms, 96 k-points, 1 k-point for the optics, 25 empty bands): 36 s on 4 vCPUs (Intel Xeon).", "Together these used 29 vCPU-minutes."]}}